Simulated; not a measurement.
{"formula": "Mg2SiO4", "space_group": "Cmc2_1", "property": "Seebeck coefficient against doping and temperature", "of": {"carriers": "electrons"}, "method": {"name": "Boltzmann equation at a constant relaxation time, on r²SCAN's bands with spin–orbit coupling", "program": "The DFT code and BoltzTraP2 26.3.1", "known_error": "In our only tests with gaps over 1 eV in r²SCAN, on three oxides and TiCoSb, whose gaps reach 2.2 eV, it fell short of all 14 measured coefficients, typically by a third. Our checks add no k-points between the lines that a note describes, so a value can occasionally be off by several times what they show, above all where many bands cross near an edge, as in a supercell."}, "notes": ["Each mass is that of one parabolic band with as many electrons and the same conductivity or Seebeck coefficient.", "The values without an axis are for grains of all orientations side by side.", "While one sign of carrier conducts, the coefficient depends on how the relaxation time changes with energy, and not on its length. The second set of values has scattering in proportion to the density of states, which in doped crystals missed measurements by more, nearly always falling short, and sometimes had the wrong sign.", "The highest power factor is sought among the dopings of 10¹⁷ to 10²¹ per cm³ that give the coefficient the carriers' own sign, and leave the Fermi level within 0.5 eV of the gap.", "Doping only moves the Fermi level in the static crystal's bands, which is crude at 10²¹ per cm³. Phonon drag and polarons are left out, and whether the crystal can be so doped or so heated isn't calculated.", "The remaining notes are on the crystal's structure and ground state.", "The gap in r²SCAN is typically 20 to 30% too narrow, by our tests."], "structure": {"cell": {"a": 2.765, "b": 9.376, "c": 9.366}, "sites": [["Mg", "4a", 0, 0.1091, 0], ["Mg", "4a", 0, 0.3613, 0.169], ["Si", "4a", 0, 0.373, 0.8143], ["O", "4a", 0, 0.0061, 0.253], ["O", "4a", 0, 0.2477, 0.361], ["O", "4a", 0, 0.2946, 0.642], ["O", "4a", 0, 0.4548, 0.9776]], "relaxed_in": "r²SCAN", "starting_structure": "a calculated one from the Materials Project"}, "values": {"net_doping_per_cm3": [1e+18, 1e+19, 1e+20, 1e+21], "seebeck_coefficient_microvolt_per_K": {"300 K": [-372, -185, -55, null], "600 K": [-463, -268, -103, null], "900 K": [-516, -320, -142, null]}, "seebeck_coefficient_with_scattering_by_density_of_states_microvolt_per_K": {"300 K": [-328, -146, -34, null], "600 K": [-416, -223, -69, null], "900 K": [-467, -272, -101, null]}, "seebeck_coefficient_by_axis_microvolt_per_K": {"a": {"300 K": [null, -185, -55, null], "600 K": [-463, -269, -104, null], "900 K": [-517, -321, -143, null]}, "b": {"300 K": [-372, -185, -54, null], "600 K": [-462, -268, -102, null], "900 K": [-515, -319, -141, null]}, "c": {"300 K": [-372, null, -54, null], "600 K": [-462, -268, -102, null], "900 K": [-516, -319, -141, null]}}, "conductivity_over_relaxation_time_1e18_per_ohm_m_s": {"300 K": [0.071, 0.71, 6.8, null], "600 K": [0.07, 0.69, 6.7, null], "900 K": [0.068, 0.68, 6.5, null]}, "conductivity_over_relaxation_time_by_axis_1e18_per_ohm_m_s": {"a": {"300 K": [null, 0.82, 7.8, null], "600 K": [0.08, 0.8, 7.7, null], "900 K": [0.078, 0.78, 7.6, null]}, "b": {"300 K": [0.067, 0.67, 6.3, null], "600 K": [0.065, 0.65, 6.2, null], "900 K": [0.064, 0.63, 6.1, null]}, "c": {"300 K": [0.065, null, 6.1, null], "600 K": [0.063, 0.63, 6.0, null], "900 K": [0.062, 0.61, 5.9, null]}}, "fermi_level_above_the_conduction_band_bottom_eV": {"300 K": [-0.05, 0.03, 0.19, null], "600 K": [-0.15, -0.02, 0.18, null], "900 K": [-0.27, -0.09, 0.16, null]}, "conductivity_mass_in_electron_masses": {"300 K": [0.39, 0.4, 0.42, null], "600 K": [0.4, 0.41, 0.42, null], "900 K": [0.42, 0.42, 0.43, null]}, "seebeck_mass_in_electron_masses": {"300 K": [0.39, 0.39, 0.4, null], "600 K": [0.39, 0.39, 0.4, null], "900 K": [0.4, 0.4, 0.4, null]}, "highest_power_factor_over_relaxation_time_1e10_W_per_m_K2_s": {"300 K": 2.6, "600 K": 7.3, "900 K": 13}, "doping_at_that_power_factor_per_cm3": {"300 K": 2e+19, "600 K": 6e+19, "900 K": 1e+20}, "seebeck_coefficient_at_that_power_factor_microvolt_per_K": {"300 K": -134, "600 K": -133, "900 K": -134}, "gap_of_these_bands_eV": 5.75}, "ground_state": {"method": "r²SCAN", "program": "dft", "energy_above_hull_meV_per_atom": 208, "magnetic_order": "none"}, "notes_on_the_results": {"notes": ["The bands have a gap of 5.75 eV, against a gap of 5.75 eV without spin–orbit coupling.", "Within 0.3 eV of their bottom, the conduction bands have minima at Γ (one valley).", "The sums count the calculated bands' states within 1.2 eV of the band edges, with BoltzTraP2's limit on the Fermi function's argument (fd._FD_XMAX) set to 60. For the second set, our script finds the mean squared velocity at each energy in bins of 0.005 meV, on up to eight randomly shifted k-meshes.", "BoltzTraP2 interpolated the bands from 536 k-points that symmetry leaves distinct, and misses further points near the edges by about 1 meV. The crystal's lattice planes lie up to 9.4 Å apart, so each k-point near a band edge was put on a line of 12 across the zone, at right angles to those planes. As a check, the sums were repeated with lines of half as many, and with a Fourier series that is smoother from one line to the next, each time with other random shifts. That changes the given tables of Seebeck coefficients and conductivities by 5% or less, with a coefficient's size taken as at least 86 μV/K and at most 500. Any that it changes by over 5%, or doesn't give, is null, as is an axis's coefficient wherever its conductivity is. So is any mass or power factor that rests on one, or itself changes by over 10%, or whose best doping isn't settled.", "A Seebeck coefficient is also null where the Fermi level would lie over 0.5 eV beyond the gap, which wasn't calculated.", "The remaining notes are on the crystal's structure and ground state.", "The crystal lies 208 meV per atom above another structure of this formula, a measured one (COD 9014297) in space group Pnma."]}, "run_times": {"this_property": ["r²SCAN+SOC single point with band energies, 3 runs (14 atoms, 80 k-points): from 11 s (bands at 53 k-points) to 15 s (bands at 68 k-points) on 16 vCPUs (AMD EPYC), summing to 40 s.", "r²SCAN+SOC single point with band energies, 2 runs (14 atoms, 80 k-points, bands at 181 k-points): 60 to 64 s each on 4 vCPUs (Intel Xeon).", "BoltzTraP2, band interpolation and Boltzmann transport, 3 runs (14 atoms, 22 bands): from 39 s to 46 s (both of those: 536 irreducible k-points) on 4 vCPUs (AMD EPYC), summing to 2.1 min.", "BoltzTraP2, band interpolation and search for valleys (14 atoms, 22 bands, 180 irreducible k-points): 6 s on 4 vCPUs (AMD EPYC).", "Together these used 28 vCPU-minutes."]}}